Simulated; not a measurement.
{"formula": "Mg2Ni2Sn", "space_group": "Immm", "property": "Mössbauer parameters", "of": {"nucleus": "119Sn"}, "method": {"name": "r²SCAN", "program": "dft", "known_error": "In our tests its isomer shifts missed 27 measured ones by 0.12 mm/s on average, and its splittings were typically a quarter off, and too large for tin(II)."}, "notes": ["The parameters are for atoms at rest. Velocities are for the γ ray of 23.87 keV. The splitting has the sign of eQVzz, for the excited level's tabulated quadrupole moment Q of −132 mb (Stone, IAEA, INDC(NDS)-0833, 2021).", "The isomer shift is against CaSnO₃ or SnO₂, from the density at the nucleus by a straight line that is fitted to the measured shifts of 27 sites. How well it ranks similar crystals hasn't been tested.", "Spin–orbit coupling is left out, which can move the gradients at and beside Sn. In our tests it moved some heavy elements' by next to nothing, and Bi's in Bi₂Se₃ by over half."], "values": {"sites": {"Sn": {"isomer_shift_mm_per_s": 1.79, "quadrupole_splitting_mm_per_s": -2.23, "Vzz_1e21_V_per_m2": 25.0, "asymmetry": 0.68, "Vzz_axis": "along c"}}}, "structure": {"cell": {"a": 4.129, "b": 5.207, "c": 7.695}, "sites": [["Mg", "4i", 0, 0, 0.3045], ["Ni", "4g", 0, 0.2726, 0], ["Sn", "2b", 0, 0.5, 0.5]], "relaxed_in": "r²SCAN", "starting_structure": "a calculated one from the Alexandria database"}, "ground_state": {"method": "r²SCAN", "program": "dft", "energy_above_hull_meV_per_atom": 53, "magnetic_order": "none"}, "notes_on_the_results": {"notes": ["By Löwdin's projections, Sn's valence shell holds 1.63 s and 3.69 p electrons, of which the p orbital along the axis of Vzz holds 1.18 electrons, and the two across it 1.25 each on average. These counts move charge from anions to cations, so they compare only between sites with like neighbours, and to about 0.03 electron. In our tests an imbalance of under 0.2 electron followed the gradient poorly. In a few test crystals an s electron was worth about +3.6 mm/s of shift, and a p electron −0.4."]}, "run_times": {"this_property": ["r²SCAN single point with electric field gradients (5 atoms, 4,800 k-points): 15 s on 16 vCPUs (AMD EPYC).", "r²SCAN single point with electric field gradients (5 atoms, 2,304 k-points): 27 s on 4 vCPUs (AMD EPYC).", "r²SCAN single point (5 atoms, 1,152 k-points): 22 s on 4 vCPUs (AMD EPYC).", "Together these used 7.3 vCPU-minutes."]}}